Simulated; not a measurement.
{"formula": "Ba3AuN", "space_group": "P2_1/m", "property": "plasma frequency and Fermi velocity", "method": {"name": "r²SCAN+rVV10", "program": "The DFT code and BoltzTraP2 26.3.1", "known_error": "In our tests on 28 metals, its plasma frequencies missed the measured ones by 13% in the median and were mostly too high, most of all in the magnets Fe and FeSn, at 1.7 and 2.6 times the measured."}, "notes": ["BoltzTraP2 interpolated the bands from 1114 irreducible k-points. The sums over the Fermi surface are at 300 K, without spin–orbit coupling. The plasma frequency is Drude's, unscreened. All electrons are taken to have one mean free path λ, which isn't calculated. Correlations that make electrons heavier are left out."], "caution": "The crystal's structure or ground state is in some doubt; see the notes after the results.", "structure": {"cell": {"a": 7.382, "b": 5.713, "c": 8.964, "beta": 106.31}, "sites": [["Ba", "2e", -0.0195, 0.25, 0.1196], ["Ba", "2e", 0.3436, 0.25, 0.825], ["Ba", "2e", 0.7542, 0.25, 0.6045], ["Au", "2e", 0.4573, 0.25, 0.2362], ["N", "2e", 0.0207, 0.25, 0.8439]], "relaxed_in": "r²SCAN+rVV10", "starting_structure": "a calculated one from the Alexandria database"}, "values": {"plasma_frequency_eV": 1.47, "rms_fermi_velocity_1e5_m_per_s": 2.54, "resistivity_times_mean_free_path_1e-16_ohm_m2": 62.0, "lowest_plasma_frequency_eV": 1.11, "highest_plasma_frequency_eV": 1.73, "resistivity_times_mean_free_path_along_best_axis_1e-16_ohm_m2": 46.9, "resistivity_times_mean_free_path_along_worst_axis_1e-16_ohm_m2": 95.9}, "ground_state": {"method": "r²SCAN+rVV10", "program": "dft", "energy_above_hull_meV_per_atom": 88, "magnetic_order": "none"}, "notes_on_the_results": {"notes": ["The plasma frequency is 1.73 eV along b, 1.50 at 12° from c and 1.11 at 12° from the normal to the bc plane, with a root mean square of 1.47. On their own k-mesh, these sums have 0.46 states per eV and atom at the Fermi level.", "The resistivity times λ is 46.9 × 10⁻¹⁶ Ω m² along b, 60.3 at 17° from c and 95.9 at 17° from the normal to the bc plane, with a harmonic mean of 62.0.", "The remaining notes are on the crystal's structure and ground state.", "The crystal's relaxation moved far from the starting structure."]}, "run_times": {"this_property": ["r²SCAN+rVV10 single point with band energies, 7 runs (10 atoms, 120 k-points): from 8 s (bands at 63 k-points) to 54 s (bands at 320 k-points) on 16 vCPUs, summing to 3.9 min.", "BoltzTraP2, band interpolation and Boltzmann transport, 4 runs (10 atoms): from 3 s (4 bands, 63 irreducible k-points) to 8 s (5 bands, 1,114 irreducible k-points) on 4 vCPUs (AMD EPYC), summing to 18 s.", "Together these used 63 vCPU-minutes."]}}